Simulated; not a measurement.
{"formula": "Sr5Ta4O15", "space_group": "P-3c1", "property": "lattice thermal conductivity", "of": {"temperature_K": 600}, "method": {"name": "the phonons' Boltzmann equation with three-phonon, four-phonon and isotope scattering, and wave-like tunnelling between branches, on forces from r²SCAN", "program": "The DFT code, phono3py 4.13 and FourPhonon 1.3, with our own scripts for the force constants", "known_error": "In our test of r²SCAN near 300 K on 7 crystals with such strongly damped phonons, it was typically a factor of 1.4 from the measured value, and mostly too low."}, "notes": ["The crystal is taken as perfectly ordered, and any mixing of its elements on one kind of site, as in a solid solution, would usually lower the conductivity, and greatly if their masses differ widely.", "The conductivity is a mean over directions, for the perfect lattice as it is at 0 K, whether or not that survives to this temperature.", "The force constants were fitted to the forces in 30 randomly displaced supercells, with Born charges found by perturbation theory with r²SCAN.", "The strongest bonds set the cubic forces' share, which says little of a loosely held atom.", "The carriers' medians are weighted by the heat that each mode carries, and that of the free path needn't be the product of the other two. These medians follow whichever modes still carry the heat, so more scattering can raise them.", "Branches are counted from the lowest at each wavevector.", "The phonons' mesh has 75 wavevectors, and a listed mode's share of the heat is that of all its equivalent wavevectors together. The modes nearest Γ also stand for the longer waves that the mesh misses, so their shares, and those of the lowest frequencies, depend on the mesh. The four-phonon rates are sampled at random, so the lifetime and share of a mode that is scattered mostly that way can be far off.", "Tunnelling between branches is in the conductivity, and is left out of the shares of the heat and of the medians.", "The grains' walls are taken to scatter every phonon. The values by axis within one grain have the bulk crystal's tunnelling.", "An element's sites are numbered in the order in which the structure lists them.", "Wavevectors q are in the reciprocal axes of the conventional cell.", "The values leave out spin–orbit coupling.", "The remaining notes are on the crystal's structure and ground state.", "In a wide-gap oxide of Ti, V, Nb, Ta, Mo or W, the gap in r²SCAN is typically 0 to 15% below the measured edge of absorption, by our tests."], "caution": "Some of these results are doubtful; see the notes after them.", "structure": {"cell": {"a": 5.661, "c": 23.057}, "sites": [["Sr", "2a", 0, 0, 0.25], ["Sr", "4d", "1/3", "2/3", 0.0281], ["Sr", "4d", "1/3", "2/3", 0.3601], ["Ta", "4c", 0, 0, 0.0921], ["Ta", "4d", "1/3", "2/3", 0.1978], ["O", "6f", 0.4594, 0, 0.25], ["O", "12g", 0.1012, 0.3317, 0.4439], ["O", "12g", 0.1209, 0.3304, 0.6546]], "relaxed_in": "r²SCAN", "starting_structure": "a calculated one from the Materials Project"}, "values": {"conductivity_W_per_m_K": 1.9, "conductivity_by_axis_W_per_m_K": {"a": 2.0, "b": 2.0, "c": 1.7}, "isotopically_pure_conductivity_W_per_m_K": 1.9, "conductivity_in_100_nm_grains_W_per_m_K": 1.8, "conductivity_by_axis_within_one_100_nm_grain_W_per_m_K": {"a": 1.9, "b": 1.9, "c": 1.5}, "frequency_below_which_heat_is_carried_in_100_nm_grains_cm-1": {"50%": 75, "90%": 299}, "percent_of_heat_by_the_lowest_three_branches_in_100_nm_grains": 33, "lattice_thermal_diffusivity_mm2_per_s": 0.65, "isochoric_heat_capacity_MJ_per_m3_K": 2.9, "heat_carriers": {"median_free_path_nm": 7.0, "median_speed_km_per_s": 2.4, "median_lifetime_ps": 2.4, "percent_of_heat_capacity_that_carries_half_the_heat": 0.89}, "frequency_below_which_heat_is_carried_cm-1": {"50%": 64, "90%": 277}, "percent_of_heat_by_frequency_cm-1": {"0 to 50": 42, "50 to 100": 30, "100 to 150": 11, "150 to 200": 4, "200 to 250": 1, "250 to 300": 2, "300 to 350": 2, "350 to 400": 2, "over 400": 4}, "percent_of_heat_by_branch": {"1": 12, "2": 10, "3": 15, "4": 7, "5": 3, "6": 8, "7 to 144": 45}, "modes_that_carry_the_most_heat": [{"branch": 3, "at": "q = (0, 0, 1/3)", "equivalent_wavevectors": 2, "frequency_cm-1": 25, "speed_km_per_s": 5.0, "lifetime_ps": 38, "percent_of_heat": 9.1}, {"branch": 9, "at": "q = (1/5, 0, 0)", "equivalent_wavevectors": 6, "frequency_cm-1": 77, "speed_km_per_s": 4.1, "lifetime_ps": 2.4, "percent_of_heat": 5.0}, {"branch": 1, "at": "q = (1/5, 0, 0)", "equivalent_wavevectors": 6, "frequency_cm-1": 41, "speed_km_per_s": 2.7, "lifetime_ps": 4.8, "percent_of_heat": 4.3}, {"branch": 6, "at": "q = (0, 0, 1/3)", "equivalent_wavevectors": 2, "frequency_cm-1": 47, "speed_km_per_s": 4.2, "lifetime_ps": 13, "percent_of_heat": 4.2}, {"branch": 4, "at": "q = (0, 1/5, 1/3)", "equivalent_wavevectors": 6, "frequency_cm-1": 47, "speed_km_per_s": 2.9, "lifetime_ps": 3.6, "percent_of_heat": 3.1}, {"branch": 3, "at": "q = (0, 1/5, 1/3)", "equivalent_wavevectors": 6, "frequency_cm-1": 47, "speed_km_per_s": 2.5, "lifetime_ps": 4.2, "percent_of_heat": 2.8}, {"branch": 2, "at": "q = (1/5, 0, 0)", "equivalent_wavevectors": 6, "frequency_cm-1": 41, "speed_km_per_s": 2.7, "lifetime_ps": 3.0, "percent_of_heat": 2.7}, {"branch": 9, "at": "q = (1/5, 0, 1/3)", "equivalent_wavevectors": 6, "frequency_cm-1": 82, "speed_km_per_s": 3.4, "lifetime_ps": 2.0, "percent_of_heat": 2.6}], "heat_capacity_weighted_anharmonic_linewidth_percent_of_frequency": 5.8, "cubic_forces_at_classical_thermal_displacements_percent_of_harmonic": 20, "four_phonon_percent_of_heat_carrying_phonons_scattering": 16, "tunnelling_percent_of_conductivity": 46}, "ground_state": {"method": "r²SCAN", "program": "dft", "energy_above_hull_meV_per_atom": 0, "magnetic_order": "none"}, "notes_on_the_results": {"notes": ["The conductivity would be 11% higher without four-phonon scattering, and unchanged in the relaxation-time approximation.", "Tunnelling isn't calculated again for the mean values without four-phonon scattering, with one isotope of each element and in grains, but is held at 0.88 W/(m K).", "By the fitted force constants, the lowest optical mode at Γ is 38 cm⁻¹, moving the atoms mostly perpendicular to c, with 55% of its kinetic energy on Ta (39% on Ta2 and 16% on Ta1), 24% on Sr (13% on Sr3 and 11% on Sr1) and 21% on O (13% on O3); and the lowest mode of the waves that double the cell, at A, is 22 cm⁻¹, moving the atoms mostly perpendicular to c, with 52% of its kinetic energy on Ta (27% on Ta2 and 25% on Ta1), 31% on Sr (13% on Sr3 and 11% on Sr2) and 18% on O. Under 40 cm⁻¹ the fit can be off by tens of cm⁻¹, and can hide a weak instability.", "At 600 K its phonons are strongly damped. Heat then also shifts their frequencies, which is left out, and can change the value by a third or more.", "A separate calculation of its harmonic spectrum, by frozen waves, found no imaginary mode at its own wavevectors.", "The remaining notes are on the crystal's structure and ground state.", "Learned potentials relaxed some other structures of this formula and put them higher, and DFT didn't calculate them, so one may still be lower."]}, "run_times": {"this_property": ["Drawing of randomly displaced supercells: 4 s on 4 vCPUs (Intel Xeon).", "r²SCAN single point, 34 runs: from 24 s (144 atoms, 3 k-points) to 1.7 min (240 atoms, 4 k-points) on 16 vCPUs, summing to 35 min.", "r²SCAN DFPT permittivity and Born charges with their ground state (48 atoms, 16 k-points, further k-points of its own for the field's response): 63 s on 16 vCPUs (AMD EPYC).", "phono3py and FourPhonon, phonon Boltzmann transport with three-phonon scattering and randomly sampled four-phonon processes, after a fit of force constants to given forces (48 atoms, 75 three-phonon q-points): 9.1 min on 16 vCPUs (AMD EPYC).", "Together these used 12 vCPU-hours."]}}